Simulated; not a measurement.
{"material": "amorphous SiO₂/largely crystalline HfO₂ with an oxide layer of 75% W and 25% Na", "family": "dipole layers between amorphous silica and largely crystalline hafnia", "design": {"dopant": "W", "codopant": "Na", "share": 25}, "added_cations_1e14_per_cm2": {"Na": 1.81, "W": 5.44}, "method": "Learned potentials made this structure. NEP89 quenched the two films, and PET-MAD relaxed them, and then, with every mass set to 25 u, melted the middle of the stack at 5000 K, held it at 3200 K for 4.5 ps, cooled it to 1400 K in 9 ps and then to 100 K, and relaxed it. r²SCAN at 500 eV (PAW, Γ point, dipole correction) then relaxed it for up to 12 steps, towards 0.12 eV/Å. Atoms tagged 0 stayed where the potentials put them, and those tagged 2 moved as one body. The undoped stacks' and crystalline oxides' values were calculated beforehand in the DFT code, with the same PAW files. A threshold shift is the vacuum step of a blank, which is the same stack with a layer of HfO₂, less this stack's.", "check_against_measurements": "This method missed its check: for six elements, differences between mean shifts were 0.32 V off, where 0.25 was allowed and predicting no change gives 0.44. That supports a large change's direction, and not its size. The other quantities are unchecked. No measured shift was compared for Na. No measured shift was compared for W.", "limits": "There is no silicon channel, gate metal or fixed charge, and the layer was put at the interface by hand. The potentials have no explicit long-range electrostatics. PET-MAD's energies favour large dipoles more than r²SCAN's do, so it probably exaggerates differences between layers. The slab's free faces can set its gap. The melt's height is fixed by an assumed volume for each oxide, which the added thickness mostly repeats.", "note": "This is one small glass. Its step scatters from glass to glass by 0.6 to 1.2 V, depending on the layer, so only the mean of many is a prediction. A state's shares are as the DFT code divides it among the atoms, and another division would give other shares.", "zero_of_the_shifts": "The blank only adds HfO₂ to HfO₂, which should shift nothing, yet its vacuum step lies 0.26 ± 0.05 V from that of the stack with no layer, for an unknown cause. So the zero of these shifts is unsure by about that much, and those from the blank were mostly more negative than the measured ones.", "threshold_shift_of_all_cells_V": {"mean": -0.614, "standard_error": 0.08, "cells": 126, "mean_from_the_stack_with_no_layer": -0.355}, "r2SCAN": {"vacuum_step_hafnia_less_silica_eV": -0.903, "slab_gap_eV": 3.101, "highest_filled_state_shares": {"Si": 0.0, "O": 0.95, "Hf": 0.04, "W": 0.01, "Na": 0.0}, "lowest_empty_state_shares": {"Si": 0.0, "O": 0.35, "Hf": 0.07, "W": 0.58, "Na": 0.0}, "threshold_shift_V": -0.641, "largest_force_left_eV_per_angstrom": 0.106, "dopants": {"Na": {"effective_coordination_number": 4.48, "oxygen_bond_angstrom": 2.478, "share_of_its_oxygens_on_Si": 0.0, "share_of_its_oxygens_on_Hf": 0.82}, "W": {"effective_coordination_number": 4.44, "oxygen_bond_angstrom": 1.837, "share_of_its_oxygens_on_Si": 0.12, "share_of_its_oxygens_on_Hf": 0.65}}, "Si_O_Si_bridges": 46, "oxygens_on_one_Si": 4, "O_O_bonds": 0}, "structure_from_the_learned_potentials": {"cell_angstrom": [10.5, 10.5, 30.0], "elements": "Si O Si Si Si O O O O Si O O Si O O O O O Si O O Si O O Si Si O Si O Si O O O O Si O O Si O Si O O O Si Si O Si Si Si O Si O O O Si O O O O O O O O Si O O O O O Si O O Hf O Hf O O O O O O Hf O O O Hf Hf O Hf O O Hf Hf Hf O O Hf O Hf O O Hf Hf Hf O Hf O O O Hf O O Hf Hf Hf O O O O O O Hf O O Hf O O O O O O O O O O Hf O O Hf Hf O O O O O W O Na O O W O Na O O O O W W O O O O O O O W O W O O", "tags": "000010011100010000011100110110011101101110000110110000111001101111001000221212122212212122222111211121122122221122122121122111222221111112111111111111111111111111111111111", "positions_angstrom": [[8.664, 9.329, 6.222], [10.185, 8.838, 6.162], [7.684, 6.596, 6.076], [7.259, 2.282, 8.502], [7.825, 8.882, 11.619], [2.057, 10.131, 6.144], [5.978, 1.662, 7.708], [2.537, 5.66, 11.231], [3.912, 7.753, 11.822], [2.767, 2.362, 9.092], [9.453, 3.037, 5.229], [3.985, 9.291, 7.619], [4.941, 5.082, 6.249], [10.368, 10.443, 9.578], [10.035, 4.465, 7.478], [1.264, 8.725, 8.207], [8.048, 9.364, 7.743], [1.68, 3.224, 8.275], [7.469, 8.053, 8.542], [6.425, 0.974, 13.667], [3.526, 7.318, 9.362], [5.568, 10.138, 13.353], [6.226, 5.941, 5.732], [8.746, 0.332, 5.612], [5.209, 4.402, 9.215], [3.8, 6.518, 10.754], [8.416, 2.32, 7.386], [9.247, 0.777, 10.437], [4.095, 3.235, 9.384], [5.539, 1.998, 6.162], [4.389, 0.881, 5.892], [0.053, 5.996, 12.252], [8.622, 10.28, 11.535], [7.966, 1.408, 9.671], [3.386, 0.126, 6.933], [2.166, 1.937, 10.531], [0.433, 4.884, 9.914], [2.026, 5.938, 6.096], [8.897, 1.923, 14.662], [3.688, 9.329, 11.346], [6.682, 3.682, 9.152], [6.88, 1.986, 5.239], [7.811, 8.13, 5.474], [4.512, 8.522, 8.92], [0.859, 4.606, 8.392], [10.095, 1.933, 11.183], [1.106, 2.122, 11.735], [1.22, 8.806, 6.586], [1.057, 5.091, 11.38], [5.027, 5.471, 10.46], [9.922, 4.499, 5.849], [8.8, 5.603, 5.454], [1.813, 5.718, 7.697], [5.887, 7.891, 8.401], [10.328, 7.588, 12.083], [1.176, 3.721, 12.235], [7.728, 8.222, 10.13], [4.932, 5.23, 7.852], [3.539, 5.602, 5.63], [2.213, 9.588, 10.679], [6.413, 3.32, 14.952], [0.9, 5.006, 5.333], [4.744, 9.557, 10.125], [0.933, 9.215, 9.719], [6.475, 9.093, 12.464], [8.785, 7.86, 12.443], [4.967, 3.49, 5.938], [1.839, 7.519, 5.843], [4.169, 10.33, 12.503], [8.409, 1.913, 5.815], [7.998, 6.759, 7.69], [3.024, 1.074, 8.177], [6.204, 5.193, 23.245], [7.316, 3.443, 22.955], [1.473, 10.372, 20.206], [10.037, 10.44, 22.757], [1.823, 1.829, 15.99], [7.646, 1.694, 24.769], [3.491, 3.932, 20.437], [4.837, 1.69, 24.721], [10.036, 3.436, 22.753], [3.54, 10.44, 24.344], [0.551, 9.806, 15.718], [2.068, 10.439, 22.952], [7.317, 10.445, 22.956], [1.784, 3.052, 14.477], [0.952, 1.69, 23.234], [9.343, 4.917, 17.074], [0.954, 8.69, 23.237], [2.395, 8.691, 24.767], [2.395, 1.693, 24.76], [8.792, 3.44, 24.342], [0.954, 5.189, 23.235], [1.505, 3.415, 19.945], [1.718, 4.166, 18.144], [7.119, 6.422, 18.472], [6.205, 8.694, 23.243], [8.64, 8.109, 20.496], [6.898, 6.876, 20.421], [3.874, 5.586, 16.923], [4.788, 10.443, 22.761], [10.294, 6.881, 20.449], [0.759, 5.452, 17.076], [8.791, 10.442, 24.344], [7.648, 5.191, 24.771], [4.844, 3.754, 16.186], [10.089, 1.691, 24.714], [4.838, 5.192, 24.72], [2.066, 6.94, 22.953], [6.201, 1.693, 23.244], [8.52, 1.666, 21.232], [3.134, 10.232, 16.568], [3.54, 6.939, 24.345], [3.538, 3.44, 24.344], [8.448, 10.097, 21.0], [10.035, 6.939, 22.753], [4.838, 8.69, 24.717], [0.376, 6.694, 18.629], [2.395, 5.19, 24.766], [7.294, 0.232, 19.482], [5.852, 1.835, 21.205], [8.794, 6.94, 24.345], [7.648, 8.696, 24.771], [6.089, 5.052, 21.078], [7.639, 4.485, 17.843], [4.601, 1.881, 19.24], [4.787, 6.94, 22.76], [10.09, 5.188, 24.71], [4.787, 3.44, 22.762], [2.067, 3.442, 22.949], [10.09, 8.685, 24.713], [3.58, 3.742, 14.722], [0.93, 8.553, 21.09], [6.282, 8.853, 21.103], [1.271, 1.709, 21.147], [5.216, 0.064, 20.248], [0.812, 5.081, 21.046], [7.316, 6.944, 22.96], [8.792, 3.6, 21.057], [8.656, 1.568, 18.821], [9.531, 7.385, 15.295], [6.975, 0.152, 16.154], [9.966, 3.11, 19.501], [8.607, 5.605, 20.582], [0.8, 8.284, 13.211], [5.251, 6.537, 17.609], [1.348, 9.585, 18.289], [9.025, 4.946, 14.714], [1.48, 1.487, 13.134], [7.412, 3.267, 19.534], [7.296, 1.72, 15.254], [5.055, 9.576, 14.772], [3.35, 7.524, 20.912], [1.815, 1.513, 18.712], [3.393, 9.88, 20.379], [6.325, 5.289, 16.441], [9.892, 0.107, 19.767], [4.903, 10.309, 16.545], [0.55, 8.165, 15.068], [10.022, 1.074, 17.342], [0.74, 4.522, 15.186], [7.687, 2.517, 17.109], [5.384, 4.156, 18.44], [1.658, 7.127, 15.972], [4.892, 1.659, 16.41], [4.908, 6.977, 19.352], [5.149, 3.346, 20.131], [5.206, 8.05, 16.763], [1.24, 0.579, 17.235], [0.218, 8.019, 10.578], [5.208, 10.001, 18.277]]}, "structure_after_r2SCAN": {"cell_angstrom": [10.5, 10.5, 30.0], "elements": "Si O Si Si Si O O O O Si O O Si O O O O O Si O O Si O O Si Si O Si O Si O O O O Si O O Si O Si O O O Si Si O Si Si Si O Si O O O Si O O O O O O O O Si O O O O O Si O O Hf O Hf O O O O O O Hf O O O Hf Hf O Hf O O Hf Hf Hf O O Hf O Hf O O Hf Hf Hf O Hf O O O Hf O O Hf Hf Hf O O O O O O Hf O O Hf O O O O O O O O O O Hf O O Hf Hf O O O O O W O Na O O W O Na O O O O W W O O O O O O O W O W O O", "tags": "000010011100010000011100110110011101101110000110110000111001101111001000221212122212212122222111211121122122221122122121122111222221111112111111111111111111111111111111111", "positions_angstrom": [[8.664, 9.329, 6.222], [10.185, 8.838, 6.162], [7.684, 6.596, 6.076], [7.259, 2.282, 8.502], [7.823, 8.812, 11.621], [2.057, 10.131, 6.144], [5.978, 1.662, 7.708], [2.518, 5.582, 11.18], [3.849, 7.692, 11.813], [2.762, 2.357, 9.093], [9.453, 3.037, 5.229], [3.985, 9.291, 7.619], [4.941, 5.082, 6.249], [10.308, 10.355, 9.613], [10.035, 4.465, 7.478], [1.264, 8.725, 8.207], [8.048, 9.364, 7.743], [1.68, 3.224, 8.275], [7.469, 8.053, 8.542], [6.438, 0.648, 13.81], [3.526, 7.305, 9.345], [5.548, 9.873, 13.413], [6.226, 5.941, 5.732], [8.746, 0.332, 5.612], [5.204, 4.393, 9.213], [3.766, 6.477, 10.73], [8.416, 2.32, 7.386], [9.201, 0.729, 10.452], [4.092, 3.227, 9.381], [5.539, 1.998, 6.162], [4.389, 0.881, 5.892], [0.003, 5.878, 12.212], [8.518, 10.264, 11.543], [7.95, 1.386, 9.658], [3.386, 0.126, 6.933], [2.148, 1.892, 10.506], [0.406, 4.827, 9.908], [2.026, 5.938, 6.096], [8.908, 1.47, 14.825], [3.655, 9.277, 11.369], [6.682, 3.681, 9.143], [6.88, 1.986, 5.239], [7.811, 8.13, 5.474], [4.512, 8.522, 8.92], [0.859, 4.606, 8.392], [10.068, 1.883, 11.171], [1.088, 2.057, 11.713], [1.22, 8.806, 6.586], [1.044, 4.993, 11.376], [5.022, 5.459, 10.454], [9.922, 4.499, 5.849], [8.8, 5.603, 5.454], [1.813, 5.718, 7.697], [5.887, 7.891, 8.401], [10.353, 7.478, 12.088], [1.182, 3.63, 12.225], [7.769, 8.168, 10.12], [4.932, 5.23, 7.852], [3.539, 5.602, 5.63], [2.191, 9.577, 10.691], [6.483, 2.936, 15.054], [0.9, 5.006, 5.333], [4.713, 9.533, 10.149], [0.92, 9.168, 9.737], [6.44, 8.895, 12.434], [8.836, 7.853, 12.443], [4.967, 3.49, 5.938], [1.839, 7.519, 5.843], [4.162, 10.2, 12.58], [8.409, 1.913, 5.815], [7.998, 6.759, 7.69], [3.024, 1.074, 8.177], [6.078, 4.579, 23.322], [7.19, 2.829, 23.031], [1.379, 9.78, 20.258], [9.911, 9.826, 22.834], [1.722, 1.374, 16.032], [7.521, 1.08, 24.845], [3.425, 3.347, 20.485], [4.712, 1.076, 24.797], [9.91, 2.822, 22.83], [3.414, 9.826, 24.42], [0.485, 9.372, 15.798], [1.942, 9.825, 23.028], [7.192, 9.831, 23.032], [1.76, 2.668, 14.585], [0.827, 1.076, 23.311], [9.295, 4.484, 17.222], [0.828, 8.076, 23.313], [2.27, 8.077, 24.843], [2.269, 1.079, 24.837], [8.666, 2.826, 24.418], [0.828, 4.575, 23.312], [1.424, 2.83, 20.009], [1.602, 3.684, 18.252], [7.036, 6.067, 18.524], [6.079, 8.08, 23.32], [8.514, 7.471, 20.679], [6.744, 6.327, 20.49], [3.864, 5.112, 16.991], [4.662, 9.829, 22.837], [10.185, 6.279, 20.497], [0.704, 4.994, 17.158], [8.666, 9.828, 24.42], [7.523, 4.577, 24.848], [4.899, 3.306, 16.272], [9.964, 1.077, 24.79], [4.713, 4.578, 24.796], [1.94, 6.326, 23.03], [6.076, 1.079, 23.321], [8.457, 1.068, 21.3], [3.113, 9.822, 16.597], [3.415, 6.325, 24.422], [3.412, 2.826, 24.42], [8.383, 9.497, 21.08], [9.909, 6.325, 22.83], [4.712, 8.076, 24.793], [0.357, 6.255, 18.716], [2.269, 4.576, 24.842], [7.212, -0.371, 19.584], [5.712, 1.214, 21.272], [8.668, 6.327, 24.421], [7.522, 8.083, 24.847], [6.045, 4.498, 21.168], [7.671, 4.093, 18.163], [4.51, 1.301, 19.242], [4.661, 6.327, 22.837], [9.964, 4.574, 24.787], [4.661, 2.826, 22.838], [1.941, 2.828, 23.025], [9.964, 8.072, 24.789], [3.572, 3.3, 14.857], [0.818, 7.962, 21.151], [6.13, 8.257, 21.173], [1.174, 1.105, 21.214], [5.123, -0.544, 20.299], [0.635, 4.477, 21.12], [7.19, 6.33, 23.037], [8.672, 3.001, 21.145], [8.555, 0.987, 18.893], [9.444, 7.017, 15.242], [6.961, -0.297, 16.268], [9.852, 2.507, 19.589], [8.491, 4.928, 20.23], [0.856, 8.022, 13.269], [5.222, 6.109, 17.634], [1.318, 9.093, 18.315], [8.768, 4.438, 14.946], [1.452, 1.324, 13.067], [7.26, 2.628, 19.682], [7.31, 1.314, 15.426], [5.047, 9.185, 14.782], [3.222, 6.931, 20.946], [1.776, 1.024, 18.79], [3.296, 9.284, 20.412], [6.351, 4.847, 16.613], [9.797, -0.516, 19.819], [4.885, 9.86, 16.579], [0.489, 7.754, 15.098], [9.985, 0.601, 17.448], [0.661, 4.1, 15.272], [7.663, 2.104, 17.259], [5.356, 3.622, 18.522], [1.554, 6.676, 16.009], [4.926, 1.22, 16.467], [4.824, 6.502, 19.386], [5.076, 2.719, 20.138], [5.155, 7.6, 16.734], [1.2, 0.115, 17.298], [0.267, 7.937, 10.594], [5.155, 9.488, 18.305]]}, "run_times": ["melt and quench of 2 cells with the learned potential PET-MAD, 64 runs (171 atoms): 2,325 to 6,696 s each on 4 vCPUs (AMD EPYC, Intel Xeon).", "r²SCAN relaxation, 127 runs (171 atoms): 141 to 1,203 s each on 16 vCPUs (AMD EPYC, Intel Xeon).", "HSE06 single point, 4 runs (171 atoms): 728 to 1,085 s each on 16 vCPUs (AMD EPYC, Intel Xeon)."]}